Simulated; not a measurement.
{"formula": "Cd2B2O5", "space_group": "P-1", "property": "point defect", "of": {"defect": "Si on B's site", "site": ["B", "2i", 0.3284, 0.3274, 0.656]}, "method": {"name": "HSE06 supercell at one k-point, with the atoms held where r²SCAN left them after a search in PBEsol, and corrected for its size", "program": "VASP 6.6.1, with our DFT code for the band gap and the permittivities, and pydefect 0.10.1 for the correction"}, "notes": ["Only the nearest neighbours are listed, so longer bonds may be left out.", "The remaining notes are on the crystal's structure and ground state.", "The gap in r²SCAN is typically 20 to 30% too narrow, by our tests."], "caution": "Some of these results are doubtful; see the notes after them.", "structure": {"cell": {"a": 3.45, "b": 6.372, "c": 9.965, "alpha": 105.72, "beta": 90.78, "gamma": 91.82}, "sites": [["Cd", "2i", 0.2257, 0.3473, 0.0924], ["Cd", "2i", 0.2495, 0.7764, 0.6255], ["B", "2i", 0.3227, 0.8745, 0.1813], ["B", "2i", 0.3284, 0.3274, 0.656], ["O", "2i", 0.2007, 0.0802, 0.1981], ["O", "2i", 0.2569, 0.2922, 0.5177], ["O", "2i", 0.2713, 0.705, 0.0645], ["O", "2i", 0.2737, 0.524, 0.7495], ["O", "2i", 0.4767, 0.1527, 0.6999]], "relaxed_in": "r²SCAN", "starting_structure": "a measured one from the Crystallography Open Database"}, "values": {"host_band_gap_eV": 4.36, "stable_charges": [1, -1], "transition_levels": [{"charges": "+1/-1", "above_valence_band_eV": 4.04, "below_conduction_band_eV": 0.31}]}, "ground_state": {"method": "r²SCAN", "program": "our DFT code", "energy_above_hull_meV_per_atom": 0, "magnetic_order": "none"}, "notes_on_the_results": {"notes": ["Charges from +1 to −1 were calculated, in a supercell of 90 atoms whose images lie 9.5 Å apart. There, at one mean-value k-point, away from Γ, VASP relaxed ten defect structures with PBEsol, and then, with r²SCAN, the best at each charge that the defect held. A relaxation stops, often at its first step in the second functional, once it is predicted to gain under 4 meV more in the first or 8 meV in the second, and that gain is counted. One that runs out of steps may have up to 50 meV left. The size correction (after Kumagai and Oba) uses a static permittivity of 7.3 to 11.0 by axis. Of two sites it is on the one that is lowest at a charge of +1, by 0.16 eV in PBEsol. Its other charges were started only there, and on another site its levels may differ.", "VASP then ran HSE06 on three of the defect's structures and on the perfect cell, with the atoms held. Those are the states that were stable in r²SCAN or might become so, and the hybrid hasn't tested any other charge. The valence-band top is the perfect cell's highest level, moved by r²SCAN's step from its k-point to the true top, and the gap of 4.4 eV is HSE06's by our DFT code.", "As the Fermi level rises through the gap, the defect's charge goes from +1 to −1. (+1/−1) lies 4.04 eV above the valence-band top and 0.31 eV below the conduction-band bottom. It takes more than one electron at once (negative U), and there the charge 0 lies 0.24 eV higher by a hydrogen-like estimate.", "Counting from the valence-band top, the study from r²SCAN's energies, in the same gap, has (+1/−1) at 3.97 eV.", "At a charge of +1, it has 4 O at 1.57 to 1.73 Å, where B had 3 O at 1.35 to 1.41 Å, and lies 0.5 Å off the site, and one O atom has moved 1.0 Å towards the defect's site. At a charge of −1, it has 3 O at 1.63 to 1.68 Å, where B had 3 O at 1.35 to 1.41 Å, and lies 0.6 Å off the site.", "HSE06 often makes so wide a gap too narrow, by a few tenths of an eV or, in the widest, by over 2 eV, so levels may lie further from one edge or both than is given, and one just inside the true gap may be missed."], "on_the_method": {"known_error": "Twenty donors' levels were 0.13 eV from measured ones on average, but the eight deeper than 0.1 eV were 0.3 off and the worst 1.2."}}, "run_times": {"this_property": ["Our DFT code, r²SCAN single point (18 atoms, 48 k-points): 14 s on 4 vCPUs (Intel Xeon 6975P-C).", "Our DFT code, HSE06 single point with band energies (18 atoms, 30 k-points, bands at 1 k-point): 91 s on 16 vCPUs (Intel Xeon).", "Our DFT code, r²SCAN single point with band energies (18 atoms, 96 k-points, bands at 4 k-points): 32 s on 4 vCPUs (Intel Xeon 6975P-C).", "Our DFT code, r²SCAN DFPT Γ-point phonons, permittivity and Born charges with their ground state (18 atoms, 48 k-points, further k-points of its own for the field's response): 6 s on one H100 GPU.", "pydefect, finite-size charge corrections, 11 runs: 2 to 3 s each on 4 vCPUs, summing to 24 s.", "Its runs, timed or not, include those on the perfect crystal, and the semilocal search for the defect's structures."]}}